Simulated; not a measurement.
{"formula": "Sc5Ru4Pd", "space_group": "P4/mmm", "property": "relaxed structure and formation energy", "method": {"name": "r²SCAN", "program": "dft", "known_error": "On alloys and other crystals with few anions or none in our tests, it missed measured formation enthalpies by 0.05 eV per atom and volumes by 1.5% on average. Its competing phases and elements may have used any of our builds. Put on one zero, their energies agreed within 0.13 meV per atom in nine of ten, but about one magnetic run in fifty ended in another state."}, "notes": ["A learned potential took the relaxation's first steps, and DFT finished it. No distortion of lower symmetry was looked for, except any that an order of spins or orbitals brings, so the crystal may be unstable against one.", "The hull is built from a list of measured and predicted phases of these elements, in the same method. Most of those were relaxed by a learned potential and then loosely by DFT, which in a few left the potential's cell as it was.", "In our tests the cohesive energies of 22 transition metals missed by 0.4 eV per atom on average, and a compound carries its elements' errors in proportion.", "The states at the Fermi level are averaged over about 0.1 eV.", "A label such as Sc1 counts that element's sites, in the structure's order.", "The formation energy is relative to hcp Sc (ferromagnetic in r²SCAN, unlike the real metal; the moments lower that metal by about 40 meV per Sc atom), hcp Ru and fcc Pd (ferromagnetic in r²SCAN, unlike the real metal; the moments lower that metal by about 10 meV per Pd atom).", "Our list of phases has no other structure of this formula, so none was compared."], "structure": {"cell": {"a": 3.219, "c": 15.976}, "sites": [["Sc", "1a", 0, 0, 0], ["Sc", "2g", 0, 0, 0.1976], ["Sc", "2g", 0, 0, 0.3928], ["Ru", "2h", 0.5, 0.5, 0.0999], ["Ru", "2h", 0.5, 0.5, 0.3009], ["Pd", "1d", 0.5, 0.5, 0.5]], "relaxed_in": "r²SCAN", "before_relaxation": {"source": "a calculated one from the Alexandria database", "space_group": "P4/mmm", "cell": {"a": 3.237, "c": 16.039}, "sites": [["Sc", "1a", 0, 0, 0], ["Sc", "2g", 0, 0, 0.1975], ["Sc", "2g", 0, 0, 0.393], ["Ru", "2h", 0.5, 0.5, 0.0998], ["Ru", "2h", 0.5, 0.5, 0.3009], ["Pd", "1d", 0.5, 0.5, 0.5]]}}, "values": {"formation_energy_eV_per_atom": -0.683, "energy_above_hull_meV_per_atom": 4, "cohesive_energy_eV_per_atom": 5.63, "band_gap_eV": 0.0, "states_at_fermi_level_per_eV_per_atom": 0.51, "unenhanced_sommerfeld_coefficient_mJ_per_K2_per_mol_of_atoms": 1.21, "density_g_per_cm3": 7.38, "volume_Å3_per_atom": 16.55, "magnetic_order": "none", "dimensions_of_bonding": 3, "is_polar": false, "nearest_neighbours_Å": {"Sc–Ru": 2.71, "Sc–Pd": 2.85}, "neighbours": {"Sc1": "8 Ru at 2.78 Å and 6 Sc (2 at 3.16 and 4 at 3.22 Å)", "Sc2": "8 Ru (4 at 2.76 and 4 at 2.81 Å) and 6 Sc (1 at 3.12, 1 at 3.16 and 4 at 3.22 Å)", "Sc3": "4 Ru at 2.71 Å, 4 Pd at 2.85 Å and 6 Sc (1 at 3.12, 4 at 3.22 and 1 at 3.43 Å)", "Ru1": "8 Sc (4 at 2.76 and 4 at 2.78 Å) and 6 Ru (1 at 3.19, 1 at 3.21 and 4 at 3.22 Å)", "Ru2": "8 Sc (4 at 2.71 and 4 at 2.81 Å), 1 Pd at 3.18 Å and 5 Ru (1 at 3.21 and 4 at 3.22 Å)", "Pd": "8 Sc at 2.85 Å, 2 Ru at 3.18 Å and 4 Pd at 3.22 Å"}, "lowest_mixture_of_other_formulas": [{"formula": "Sc6Ru5Pd", "space_group": "Immm", "share_of_atoms": 0.8, "formation_energy_eV_per_atom": -0.666, "structure_is_from": "Alexandria"}, {"formula": "Sc3Ru2Pd", "space_group": "P4/mmm", "share_of_atoms": 0.2, "formation_energy_eV_per_atom": -0.766, "structure_is_from": "OQMD"}], "energy_above_that_mixture_meV_per_atom": 4}, "notes_on_the_results": {"notes": ["The relaxed crystal is itself among the listed phases, one from Alexandria.", "No lower state came from starting with parallel or opposed spins."]}, "run_times": {"relaxation_and_ground_state": ["The learned potential PET-MAD, first guess at the structure, which DFT may not use (10 atoms): 16 s on 4 vCPUs (AMD EPYC).", "r²SCAN single point, 7 runs (10 atoms): from 10 s (256 k-points, light settings) to 25 s (256 k-points, spin-polarised, light settings) on 4 vCPUs (AMD EPYC), summing to 2.0 min.", "r²SCAN single point, 4 runs (20 atoms, 128 k-points, spin-polarised, light settings): 15 to 20 s each on 16 vCPUs (AMD EPYC), summing to 72 s.", "r²SCAN relaxation (10 atoms, 256 k-points, 5 steps): 9 s on 16 vCPUs (AMD EPYC).", "r²SCAN single point with band energies (10 atoms, 288 k-points, bands at 145 k-points): 10 s on 16 vCPUs (AMD EPYC).", "Together these used 33 vCPU-minutes."]}}